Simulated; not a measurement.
{"formula": "Sc2O3", "space_group": "Ia-3", "property": "a dopant's or impurity's charge states, levels and formation energy", "of": {"defect": "interstitial Cr"}, "series": ["Guests between the atoms in Sc2O3 (Ia-3)", "Cr between the atoms in different crystals"], "results": {"r²SCAN": {"method": {"name": "r²SCAN supercell at one k-point, searched from several starting structures in PBEsol, corrected for its size, and set against HSE06's band edges, with the energies of the states that are stable or nearly so from a larger supercell of 160 atoms", "program": "VASP 6.6.1 for the supercells and the alignment of the band edges, and our DFT code for the host's permittivities, gap in HSE06 and competing phases, with our own scripts for the search, the relaxations and the size correction", "known_error": "As it's run here, against 10 measured levels of interstitials (all in Si or Ge), this method was 0.08 eV off on average, or 7% of the gap (18% at worst), where guessing mid-gap is 27% off. Any that it didn't find in the gap (2) count as at its edge. That passed our mark. The tests of the method as it's run here weren't blind: the calculation, and our rules for which values count, were refined after results on those cases had been seen, though nothing was fitted to them. Formation energies were checked only for 8 interstitial 3d metals in Si, and were 0.43 eV (16%) from measured ones on average, and mostly too low.", "formation_energies": "They are VASP's, all lowered by 0.19 eV, which is our DFT code's difference from it on single points at a charge of +3, each with its own elements. That is because VASP's PAW files here are lighter. At a charge of 0 the shifted energy still lies about 0.10 eV below our DFT code's."}, "values": {"host_band_gap_in_HSE06_eV": 5.69, "stable_charges": [5, 4, 3, 2, 1, 0], "further_charges_may_be_stable": true, "transition_levels": [{"charges": "+5/+4", "above_valence_band_eV": 0.24, "below_conduction_band_eV": 5.45}, {"charges": "+4/+3", "above_valence_band_eV": 0.42, "below_conduction_band_eV": 5.27}, {"charges": "+3/+2", "above_valence_band_eV": 3.19, "below_conduction_band_eV": 2.5}, {"charges": "+2/+1", "above_valence_band_eV": 3.41, "below_conduction_band_eV": 2.28}, {"charges": "+1/0", "above_valence_band_eV": 4.66, "below_conduction_band_eV": 1.03}], "formation_energy_with_fermi_level_at_valence_band_top_eV": {"+6": -7.15, "+5": -7.55, "+4": -7.32, "+3": -6.89, "+2": -3.71, "+1": -0.29, "0": 4.37}, "formation_energy_with_fermi_level_in_mid_gap_eV": 1.64, "growth_for_these_energies": {"favours_the_defect": "most", "chemical_potentials_from_elements_at_0_K_eV": {"Cr": 0.0}, "in_equilibrium_with": ["elemental Cr"]}, "unpaired_electrons": {"+5": 1, "+4": 2, "+3": 3, "+2": 2, "+1": 1, "0": 0}, "capture_of_a_carrier": {"charge_before": 2, "captures": "hole", "zero_phonon_line_eV": 3.19, "relaxation_energy_eV": 0.9, "mean_phonon_energy_meV": 69, "huang_rhys_factor": 13.0, "classical_barrier_to_nonradiative_capture_eV": 1.45, "emission_peak_if_radiative_eV": 2.29, "emission_width_at_300_K_eV": 0.63}}, "bader_charges": {"method": "Bader's partition of r²SCAN's density in our DFT code, on VASP's structures and spins, in units of e. They are usually much smaller than formal charges.", "by_the_cell's_charge": {"+5": {"guest": 2.08, "nearest_neighbours": [{"element": "O", "count": 5, "mean_charge": -1.21, "in_the_perfect_crystal": -1.4}]}, "+4": {"guest": 1.94, "nearest_neighbours": [{"element": "O", "count": 6, "mean_charge": -1.3, "in_the_perfect_crystal": -1.4}]}, "+3": {"guest": 1.7, "nearest_neighbours": [{"element": "O", "count": 6, "mean_charge": -1.36, "in_the_perfect_crystal": -1.4}]}, "+2": {"guest": 1.38, "nearest_neighbours": [{"element": "O", "count": 6, "mean_charge": -1.38, "in_the_perfect_crystal": -1.4}]}, "+1": {"guest": 1.07, "nearest_neighbours": [{"element": "O", "count": 6, "mean_charge": -1.39, "in_the_perfect_crystal": -1.4}]}, "0": {"guest": 0.74, "nearest_neighbours": [{"element": "Sc", "count": 6, "mean_charge": 1.99, "in_the_perfect_crystal": 2.09}, {"element": "O", "count": 6, "mean_charge": -1.4, "in_the_perfect_crystal": -1.4}]}}}, "second_code": {"method": "Our DFT code repeated the stable states in r²SCAN as single points on VASP's structures and spins, with its own PAW files and its own energies of the elements. It then searched each for a lower electronic state, with the spin free and the atoms held. The structures, the band edges, any change in a larger supercell and any hydrogen-like estimate are taken from the first calculation, so those aren't checked.", "levels_above_valence_band": {"(+5/+4)": {"VASP_eV": 0.24, "dft_eV": 0.21, "difference_as_percent_of_the_gap": -0.6}, "(+4/+3)": {"VASP_eV": 0.42, "dft_eV": 0.49, "difference_as_percent_of_the_gap": 1.2}, "(+3/+2)": {"VASP_eV": 3.19, "dft_eV": 3.24, "difference_as_percent_of_the_gap": 0.9}, "(+2/+1)": {"VASP_eV": 3.41, "dft_eV": 3.44, "difference_as_percent_of_the_gap": 0.6}, "(+1/0)": {"VASP_eV": 4.66, "dft_eV": 4.68, "difference_as_percent_of_the_gap": 0.4}}, "formation_energy_from_the_elements_in_mid_gap": {"dft_eV": 1.65, "difference_as_percent": -10.5}, "search_by_charge": {"+5": "It found no state more than 0.05 eV lower.", "+4": "It found no state more than 0.05 eV lower.", "+3": "It found no state more than 0.05 eV lower.", "+2": "It found no state more than 0.05 eV lower.", "+1": "It found no state more than 0.05 eV lower.", "0": "It found no state more than 0.05 eV lower."}}, "g0w0": {"method": "Our DFT code ran G₀W₀ from r²SCAN, without spin–orbit coupling, on the host's own cell, with a k-mesh of 2×2×2, and on the defect's closed shells, with the supercell's 80 sites and one k-point. A closed shell's quasiparticle gives the level with the atoms held, and our own code corrects that for the cell's size, taking its charge as a point. VASP's energy of the relaxation that follows is added where an electron leaves, and subtracted where one arrives. A level that takes several electrons at once is the mean of its steps. These levels weren't converged in the cell's size or checked against measurements, and a d or f level can depend strongly on the functional from which G₀W₀ starts.", "host's_gap_eV": 6.34, "levels": {"(+1/0)": {"r²SCAN's_level_as_percent_of_HSE06's_gap": 82, "G₀W₀'s_level_above_its_valence_band_eV": 4.88, "as_percent_of_its_gap": 77, "steps": [{"from_charge": 0, "to_charge": 1, "G₀W₀'s_level_with_the_atoms_held_eV": 4.15, "r²SCAN's_relaxation_energy_eV": 0.72}]}}}}, "HSE06": {"method": {"name": "HSE06 supercell at one k-point, with the atoms relaxed from where r²SCAN left them after a search in PBEsol, and also from where the other hybrid did, and corrected for its size, with r²SCAN's changes of energy in a larger supercell of 160 atoms", "program": "Our DFT code, after the semilocal runs in VASP 6.6.1, with our own scripts for the search, the relaxations and the size correction", "known_error": "As it's run here, against 9 measured levels of interstitials (all in Si or Ge), this method was 0.13 eV off on average, or 12% of the gap (28% at worst), where guessing mid-gap is 26% off. Any that it didn't find in the gap (2) count as at its edge. That missed our pass mark, since it lacked over a fifth of the levels. It gave no value for 1 more. The tests of the method as it's run here weren't blind: the calculation, and our rules for which values count, were refined after results on those cases had been seen, though nothing was fitted to them."}, "values": {"host_band_gap_eV": 5.71, "stable_charges": [4, 3, 2, 1, 0], "further_charges_may_be_stable": true, "transition_levels": [{"charges": "+4/+3", "above_valence_band_eV": 0.25, "below_conduction_band_eV": 5.47}, {"charges": "+3/+2", "above_valence_band_eV": 3.33, "below_conduction_band_eV": 2.39}, {"charges": "+2/+1", "above_valence_band_eV": 3.73, "below_conduction_band_eV": 1.99}, {"charges": "+1/0", "above_valence_band_eV": 5.06, "below_conduction_band_eV": 0.65}], "capture_of_a_carrier": {"charge_before": 2, "captures": "hole", "zero_phonon_line_eV": 3.33, "relaxation_energy_eV": 1.06, "mean_phonon_energy_meV": 70, "huang_rhys_factor": 15.1, "classical_barrier_to_nonradiative_capture_eV": 1.22, "emission_peak_if_radiative_eV": 2.27, "emission_width_at_300_K_eV": 0.68}}}, "DD-RSH-CAM": {"method": {"name": "DD-RSH-CAM supercell at one k-point, with the atoms relaxed from where r²SCAN left them after a search in PBEsol, and also from where the other hybrid did, and corrected for its size, with r²SCAN's changes of energy in a larger supercell of 160 atoms", "program": "Our DFT code, after the semilocal runs in VASP 6.6.1, with our own scripts for the search, the relaxations and the size correction", "known_error": "As it's run here, against 9 measured levels of interstitials (all in Si or Ge), this method was 0.23 eV off on average, or 20% of the gap (54% at worst), and mostly too high, where guessing mid-gap is 26% off. Any that it didn't find in the gap (2) count as at its edge. That missed our pass mark, since it lacked over a fifth of the levels. It gave no value for 1 more. The tests of the method as it's run here weren't blind: the calculation, and our rules for which values count, were refined after results on those cases had been seen, though nothing was fitted to them."}, "values": {"host_band_gap_eV": 7.28, "stable_charges": [4, 3, 2, 1, 0], "further_charges_may_be_stable": true, "transition_levels": [{"charges": "+4/+3", "above_valence_band_eV": 0.43, "below_conduction_band_eV": 6.85}, {"charges": "+3/+2", "above_valence_band_eV": 4.15, "below_conduction_band_eV": 3.13}, {"charges": "+2/+1", "above_valence_band_eV": 5.47, "below_conduction_band_eV": 1.8}, {"charges": "+1/0", "above_valence_band_eV": 6.53, "below_conduction_band_eV": 0.75}], "capture_of_a_carrier": {"charge_before": 2, "captures": "hole", "zero_phonon_line_eV": 4.15, "relaxation_energy_eV": 1.84, "mean_phonon_energy_meV": 66, "huang_rhys_factor": 28.1, "classical_barrier_to_nonradiative_capture_eV": 0.72, "emission_peak_if_radiative_eV": 2.3, "emission_width_at_300_K_eV": 0.89}}}}, "formation_energy_from_the_elements_in_mid_gap": {"about": "The guest comes from its element at 0 K, and any atom that it replaces returns to its own, so no compound limits their chemical potentials. The Fermi level is in the middle of HSE06's gap, and each method has its own lowest charge there. The elements have r²SCAN's structures and magnetic orders in each method, but for weak moments and moves worth under 0.05 eV, and any change that r²SCAN found in a larger supercell is added in each. Unless it's noted otherwise, the r²SCAN and rev-vdW-DF2 values are VASP's, shifted by our DFT code's difference from it on single points in r²SCAN. The HSE06 value comes from the same code and supercells as its levels, with no dispersion forces. The rev-vdW-DF2 value comes from single points in VASP on r²SCAN's structures and spins, at each charge within 0.5 eV of the lowest in r²SCAN. HSE06's and rev-vdW-DF2's formation energies haven't been checked against measurements. The charge in mid-gap is +3 in r²SCAN, +3 in HSE06, +2 in rev-vdW-DF2. HSE06's value rests on elemental Cr, and a hybrid is poorly suited to a magnetic metal.", "r²SCAN": {"program": "VASP, shifted towards our DFT code", "charge": 3, "energy_eV": 1.65}, "HSE06": {"program": "our DFT code", "charge": 3, "energy_eV": 1.35, "by_charge_with_fermi_level_at_valence_band_top_eV": {"+4": -7.47, "+3": -7.22, "+2": -3.9, "+1": -0.17, "0": 4.89}}, "rev-vdW-DF2": {"program": "VASP, shifted towards our DFT code", "charge": 2, "energy_eV": 2.27}, "agreement": {"on_the_sign": "they agree", "spread_eV": 0.92, "spread_as_percent_of_the_mean_size": 52}}, "explaining_quantities": {"about": "These are for the first supercell, and the charges that came out stable, except those whose energy is only an estimate. Each functional relaxes from the last one's structure, and stops once it's predicted to gain under 8 meV more (16 in r²SCAN, after its first step), so distances may be a few hundredths of an Å off its own minimum, or still the last one's. One k-point can split bonds that should be equal, by as much as 6% for a soft centre in a narrow gap, and so a splitting of that size doesn't show a real distortion. A guest's move off its site may be false too. Orbitals are Kohn–Sham ones at the supercell's one k-point, which misses the band edges, and count from that functional's own valence-band top with no correction for the cell's charge, so they aren't transition levels. The nearest atoms needn't all be bonded.", "host_band_edges_on_r²SCAN's_structure_with_the_mean_potentials_aligned": {"r²SCAN": {"valence_band_top_eV": 0.0, "conduction_band_bottom_eV": 4.45}, "HSE06": {"valence_band_top_eV": -0.68, "conduction_band_bottom_eV": 5.02}}, "host_static_permittivity_in_r²SCAN_principal_values": [15.6, 15.6, 15.6], "r²SCAN": {"moments_and_shares": "within VASP's atomic spheres", "by_charge": {"+5": {"nearest_atoms_Å": {"O": [1.78, 1.8, 1.82, 1.92, 1.96, 2.19]}, "largest_move_of_a_host_atom_Å": 0.6, "the_cell's_moment_μB": 1, "moment_on_the_guest_μB": 1.09, "highest_filled_orbital": {"eV": -0.21, "percent_on_the_guest": 15}, "lowest_empty_orbital": {"eV": 0.55, "percent_on_the_guest": 64}}, "+4": {"nearest_atoms_Å": {"O": [1.88, 1.89, 1.92, 1.92, 1.97, 1.99]}, "largest_move_of_a_host_atom_Å": 0.37, "the_cell's_moment_μB": 2, "moment_on_the_guest_μB": 1.76, "highest_filled_orbital": {"eV": 0.06, "percent_on_the_guest": 51}, "lowest_empty_orbital": {"eV": 0.84, "percent_on_the_guest": 73}}, "+3": {"nearest_atoms_Å": {"O": [1.99, 1.99, 1.99, 1.99, 2.0, 2.0]}, "largest_move_of_a_host_atom_Å": 0.24, "the_cell's_moment_μB": 3, "moment_on_the_guest_μB": 2.49, "highest_filled_orbital": {"eV": 0.44, "percent_on_the_guest": 73}, "lowest_empty_orbital": {"eV": 3.37, "percent_on_the_guest": 59}}, "+2": {"nearest_atoms_Å": {"O": [2.04, 2.04, 2.05, 2.05, 2.06, 2.06]}, "largest_move_of_a_host_atom_Å": 0.2, "the_cell's_moment_μB": 2, "moment_on_the_guest_μB": 1.72, "highest_filled_orbital": {"eV": 2.68, "percent_on_the_guest": 67}, "lowest_empty_orbital": {"eV": 3.34, "percent_on_the_guest": 58}}, "+1": {"nearest_atoms_Å": {"O": [2.1, 2.1, 2.1, 2.1, 2.1, 2.1], "Sc": [2.6, 2.6, 2.6, 2.6, 2.6, 2.6]}, "largest_move_of_a_host_atom_Å": 0.12, "the_cell's_moment_μB": 1, "moment_on_the_guest_μB": 0.92, "highest_filled_orbital": {"eV": 2.7, "percent_on_the_guest": 67}, "lowest_empty_orbital": {"eV": 4.44, "percent_on_the_guest": 50}}, "0": {"nearest_atoms_Å": {"O": [2.13, 2.13, 2.13, 2.13, 2.13, 2.13], "Sc": [2.56, 2.56, 2.56, 2.56, 2.56, 2.56]}, "largest_move_of_a_host_atom_Å": 0.09, "the_cell's_moment_μB": 0, "highest_filled_orbital": {"eV": 3.51, "percent_on_the_guest": 73}, "lowest_empty_orbital": {"eV": 4.7, "percent_on_the_guest": 0}}}}, "HSE06": {"moments_and_shares": "Hirshfeld's and Voronoi's, in our DFT code", "by_charge": {"+4": {"nearest_atoms_Å": {"O": [1.87, 1.87, 1.9, 1.9, 1.96, 1.97]}, "largest_move_of_a_host_atom_Å": 0.38, "the_cell's_moment_μB": 2, "moment_on_the_guest_μB": 1.78, "highest_filled_orbital": {"eV": -0.17, "percent_on_the_guest": 3}, "lowest_empty_orbital": {"eV": 2.35, "percent_on_the_guest": 69}}, "+3": {"nearest_atoms_Å": {"O": [1.99, 1.99, 1.99, 1.99, 1.99, 1.99]}, "largest_move_of_a_host_atom_Å": 0.24, "the_cell's_moment_μB": 3, "moment_on_the_guest_μB": 2.6, "highest_filled_orbital": {"eV": 0.07, "percent_on_the_guest": 39}, "lowest_empty_orbital": {"eV": 4.89, "percent_on_the_guest": 45}}, "+2": {"nearest_atoms_Å": {"O": [2.04, 2.04, 2.05, 2.05, 2.07, 2.07]}, "largest_move_of_a_host_atom_Å": 0.2, "the_cell's_moment_μB": 2, "moment_on_the_guest_μB": 1.78, "highest_filled_orbital": {"eV": 2.65, "percent_on_the_guest": 65}, "lowest_empty_orbital": {"eV": 4.97, "percent_on_the_guest": 42}}, "+1": {"nearest_atoms_Å": {"O": [2.11, 2.11, 2.11, 2.11, 2.11, 2.11], "Sc": [2.59, 2.59, 2.59, 2.6, 2.6, 2.6]}, "largest_move_of_a_host_atom_Å": 0.12, "the_cell's_moment_μB": 1, "moment_on_the_guest_μB": 0.94, "highest_filled_orbital": {"eV": 2.91, "percent_on_the_guest": 64}, "lowest_empty_orbital": {"eV": 5.91, "percent_on_the_guest": 17}}, "0": {"nearest_atoms_Å": {"O": [2.15, 2.15, 2.15, 2.15, 2.15, 2.15], "Sc": [2.55, 2.55, 2.55, 2.55, 2.55, 2.55]}, "largest_move_of_a_host_atom_Å": 0.07, "the_cell's_moment_μB": 0, "highest_filled_orbital": {"eV": 3.82, "percent_on_the_guest": 68}, "lowest_empty_orbital": {"eV": 5.96, "percent_on_the_guest": 0}}}}, "DD-RSH-CAM": {"moments_and_shares": "Hirshfeld's and Voronoi's, in our DFT code", "by_charge": {"+4": {"nearest_atoms_Å": {"O": [1.86, 1.87, 1.88, 1.89, 1.94, 1.94]}, "largest_move_of_a_host_atom_Å": 0.39, "the_cell's_moment_μB": 2, "moment_on_the_guest_μB": 1.85, "highest_filled_orbital": {"eV": -0.18, "percent_on_the_guest": 0}, "lowest_empty_orbital": {"eV": 4.01, "percent_on_the_guest": 72}}, "+3": {"nearest_atoms_Å": {"O": [1.98, 1.98, 1.98, 1.98, 1.98, 1.98]}, "largest_move_of_a_host_atom_Å": 0.25, "the_cell's_moment_μB": 3, "moment_on_the_guest_μB": 2.69, "highest_filled_orbital": {"eV": -0.16, "percent_on_the_guest": 1}, "lowest_empty_orbital": {"eV": 6.72, "percent_on_the_guest": 32}}, "+2": {"nearest_atoms_Å": {"O": [2.03, 2.03, 2.05, 2.05, 2.24, 2.24]}, "largest_move_of_a_host_atom_Å": 0.19, "the_cell's_moment_μB": 4, "moment_on_the_guest_μB": 3.45, "highest_filled_orbital": {"eV": 1.88, "percent_on_the_guest": 56}, "lowest_empty_orbital": {"eV": 7.06, "percent_on_the_guest": 20}}, "+1": {"nearest_atoms_Å": {"O": [2.12, 2.12, 2.12, 2.12, 2.12, 2.12], "Sc": [2.59, 2.59, 2.59, 2.59, 2.59, 2.59]}, "largest_move_of_a_host_atom_Å": 0.11, "the_cell's_moment_μB": 1, "moment_on_the_guest_μB": 0.99, "highest_filled_orbital": {"eV": 3.24, "percent_on_the_guest": 67}, "lowest_empty_orbital": {"eV": 7.49, "percent_on_the_guest": 3}}, "0": {"nearest_atoms_Å": {"O": [2.16, 2.16, 2.16, 2.16, 2.16, 2.16], "Sc": [2.55, 2.55, 2.55, 2.55, 2.55, 2.55]}, "largest_move_of_a_host_atom_Å": 0.07, "the_cell's_moment_μB": 0, "highest_filled_orbital": {"eV": 4.32, "percent_on_the_guest": 68}, "lowest_empty_orbital": {"eV": 7.52, "percent_on_the_guest": 0}}}}}, "structure": {"host": {"relaxed_in": "r²SCAN", "relaxed_by": "our DFT code", "cell": {"a": 9.834}, "sites": [["Sc", "8a", 0, 0, 0], ["Sc", "24d", 0.2859, 0, 0.25], ["O", "48e", 0.0955, 0.1415, 0.6312]], "starting_structure": "a measured one from the Crystallography Open Database"}, "defect_in_r²SCAN": {"supercell_vectors_Å": [[0.0, 0.0, -9.834], [0.0, 9.834, 0.0], [9.834, 0.0, 0.0]], "the_16_nearest_atoms_from_the_guest_by_charge_Å": {"+5": [["O", -0.02, -1.77, 0.15], ["O", -0.13, 1.78, 0.21], ["O", 0.02, 0.05, -1.82], ["O", 1.92, 0.08, -0.1], ["O", -1.96, 0.06, 0.12], ["O", 0.04, -0.21, 2.18], ["Sc", 1.44, 1.77, -1.31], ["Sc", -1.64, -1.49, -1.45], ["Sc", 1.71, -1.31, 1.57], ["Sc", -1.41, 1.35, 1.88], ["O", -0.29, -2.61, -2.44], ["O", 2.37, 2.78, 0.21], ["O", -2.63, -0.19, -2.58], ["O", 0.07, 2.75, -2.46], ["O", 2.66, -2.57, 0.21], ["O", -2.68, -2.56, -0.13]], "+4": [["O", -1.13, -1.29, -0.77], ["O", 0.78, -1.11, 1.31], ["O", 1.13, 1.33, 0.79], ["O", -0.79, 1.15, -1.33], ["O", -1.34, 0.89, 1.14], ["O", 1.36, -0.89, -1.15], ["Sc", 0.04, -0.28, -2.7], ["Sc", 0.0, 0.34, 2.7], ["Sc", 0.33, -2.7, -0.05], ["Sc", 2.71, 0.01, 0.26], ["Sc", -2.71, 0.04, -0.28], ["Sc", -0.3, 2.72, 0.0], ["O", -1.18, -3.44, 1.04], ["O", -1.05, -1.17, 3.47], ["O", -3.46, -1.04, 1.2], ["O", 1.22, 3.47, -1.07]], "+3": [["O", -1.36, 0.89, 1.15], ["O", 1.15, 1.36, 0.89], ["O", 0.89, -1.15, 1.36], ["O", -0.9, 1.15, -1.36], ["O", -1.15, -1.36, -0.9], ["O", 1.37, -0.89, -1.15], ["Sc", 0.32, -2.67, -0.01], ["Sc", -0.32, 2.67, 0.01], ["Sc", -0.02, -0.32, -2.67], ["Sc", 0.01, 0.32, 2.67], ["Sc", 2.67, -0.01, 0.32], ["Sc", -2.67, 0.02, -0.32], ["O", -1.2, -3.44, 1.06], ["O", 1.19, 3.45, -1.06], ["O", 3.45, 1.07, -1.19], ["O", 1.06, 1.2, -3.45]], "+2": [["O", -1.16, -1.39, 0.93], ["O", 1.16, 1.39, -0.94], ["O", 1.41, -0.95, 1.14], ["O", -1.41, 0.95, -1.14], ["O", -0.97, 1.16, 1.39], ["O", 0.97, -1.16, -1.4], ["Sc", -0.02, -0.32, 2.59], ["Sc", 0.01, 0.32, -2.59], ["Sc", -0.34, 2.62, -0.01], ["Sc", 0.34, -2.62, 0.01], ["Sc", 2.65, -0.02, -0.33], ["Sc", -2.66, 0.03, 0.33], ["O", 1.06, 1.19, 3.42], ["O", -1.06, -1.19, -3.43], ["O", 1.18, 3.43, 1.07], ["O", 3.43, 1.06, 1.19]], "+1": [["O", 1.43, 1.0, 1.16], ["O", 1.16, -1.43, -1.0], ["O", 1.0, 1.16, -1.43], ["O", -1.0, -1.16, 1.43], ["O", -1.43, -1.0, -1.16], ["O", -1.16, 1.43, 1.0], ["Sc", -0.02, 0.34, 2.57], ["Sc", 0.02, -0.34, -2.58], ["Sc", 2.58, 0.01, -0.34], ["Sc", -0.34, -2.58, -0.02], ["Sc", 0.34, 2.58, 0.01], ["Sc", -2.58, -0.02, 0.34], ["O", 3.42, -1.07, 1.19], ["O", 1.07, -1.19, 3.42], ["O", -3.42, 1.07, -1.19], ["O", 1.18, -3.42, 1.07]], "0": [["O", -1.45, -1.05, -1.16], ["O", 1.45, 1.05, 1.16], ["O", -1.16, 1.45, 1.05], ["O", 1.16, -1.45, -1.05], ["O", 1.05, 1.16, -1.45], ["O", -1.05, -1.16, 1.45], ["Sc", -0.01, -0.33, -2.54], ["Sc", 0.33, 2.54, -0.01], ["Sc", 0.01, 0.33, 2.54], ["Sc", -2.54, 0.01, 0.33], ["Sc", -0.33, -2.54, 0.01], ["Sc", 2.54, -0.01, -0.33], ["O", -3.43, 1.08, -1.19], ["O", -1.19, 3.43, -1.08], ["O", 1.19, -3.43, 1.08], ["O", -1.07, 1.19, -3.43]]}}}, "notes": {"on all the methods": ["Charges from +6 to 0 were calculated, in a supercell of 80 atoms whose images lie 9.8 Å apart. There, at one mean-value k-point, away from Γ, VASP relaxed 140 defect structures with PBEsol, and then, with r²SCAN, the best at each charge that the defect held. A relaxation stops, often at its first step in the second functional, once it is predicted to gain under 4 meV more in the first or 8 meV in the second (16 after its first step), and that gain is counted. One that runs out of steps may have up to 50 meV left. The size correction (after Kumagai and Oba) uses a static permittivity of 15.6. Of the structures in PBEsol, 84 began from random places, at charges of +6, +5, +4, +3, +2, +1 and 0. Where PBEsol left other forms near the best there, the lowest few were relaxed in r²SCAN too. That stage, with its finds carried to nearby charges, lowered the first supercell's own state by 0.13 eV at +4, 0.12 eV at +3 and 0.30 eV at +2. Since the first supercell's size can decide between close structures, three more of them, at charges of +5 and +4, were relaxed in r²SCAN in a larger one too. No clearly lower state came of that.", "Only its likeliest places and some random ones were calculated, so a lower one may have been missed.", "A guest that takes a host atom's site, and leaves that atom between the others, can count as this defect too, but the search often misses such forms. The values aren't compared with those of the two as separate defects, which may cost less.", "Only the nearest neighbours are listed, so longer bonds may be left out.", "Every value leaves out spin–orbit coupling, which in r²SCAN hardly changes the host's gap.", "The host was relaxed with its symmetry kept. On a coarser k-mesh that both codes took, VASP's gap with the supercell's PAW files differs from our DFT code's in HSE06 by −0.010 eV (−0.2%), and in DD-RSH-CAM by +0.015 eV (+0.2%).", "DD-RSH-CAM's share of exact exchange comes from the electronic permittivity in r²SCAN, and wasn't made self-consistent. Fitted to the screening in the random-phase approximation on r²SCAN's bands, its inverse range is 1.45 Å⁻¹.", "The search can still miss a lower structure. In 91 settled defects of a random sample, twelve further random starting structures at each charge that they held lowered the least energy at some Fermi level by over 0.1 eV in 11, in r²SCAN's first supercell. The median of those falls was 0.4 eV (17% of the gap), and the largest 1.9 eV. Counting unstable charges too, 27 of 424 states fell by over 0.1 eV. This record's values include no such further random structures.", "At a charge of +4, +3 and +2, the stage with random starts replaced the search's earlier state, for a gain of under 0.5 eV. That earlier state may not have gone on to any larger supercell or hybrid, where it could be the lower. ", "To scale any error here, 0.1 eV is 1.8% of this crystal's gap in HSE06. The tests and other runs of ours that the methods' notes cite mostly used earlier builds of the programs."], "on r²SCAN": ["Aligned by the mean electrostatic potential, HSE06's valence-band top lies 0.68 eV below r²SCAN's, and its conduction-band bottom 0.57 eV above r²SCAN's, whose gap is 4.45 eV with the supercell's settings. Unless it is said below, a deep level stays put while those edges move, so its depth changes by that edge's shift.", "With r²SCAN, VASP also relaxed the states that are stable or nearly so in a larger supercell, of 160 atoms whose images lie 13.9 Å apart, and corrected them likewise. That changed their energies by −0.15 eV at +5, +0.16 eV at +4, +0.05 eV at +3, +0.01 eV at +2, −0.02 eV at +1 and −0.02 eV at 0. The results include those changes, while the structures and the relaxation that follows a capture are the first cell's. Any other charge takes the change of the nearest one that was repeated. Counting from the valence-band top, the first cell alone gave (+4/+3) at 0.54 eV; (+3/+2) at 3.23 eV; (+2/+1) at 3.44 eV; (+1/0) at 4.66 eV. A still larger cell might move (+5/+4) and (+4/+3) by up to as much again, either way.", "At a charge of +4, with two unpaired electrons and 93% of the atoms' spin on one Cr, it has 6 O at 1.88 to 1.99 Å. At a charge of +3, with three unpaired electrons and 94% of the atoms' spin on one Cr, it has 6 O at 1.99 Å. At a charge of +5, with one unpaired electron and 76% of the atoms' spin on one Cr, it has 5 O at 1.78 to 1.96 Å. At a charge of +2, with two unpaired electrons and 91% of the atoms' spin on one Cr, it has 6 O at 2.05 Å. At a charge of +1, with one unpaired electron and 85% of the atoms' spin on one Cr, it has 6 O at 2.10 Å.", "At a charge of +2 the defect can capture a hole from the valence-band top, which frees 3.19 eV. The atoms then move, by 1.4 amu^½ Å in mass-weighted distance, and give 0.90 eV to phonons, so the emission peaks at 2.29 eV. Of that relaxation, 0.35 eV is the correction for the cell's size, mostly for the ions' polarisation beyond it. The motion and its forces are only those within the cell. By the forces that set off that motion, the phonons' mean energy is 69 meV, and so the Huang–Rhys factor is 13. That makes the band 0.59 eV wide at half its height in the cold, and 0.63 eV at 300 K. The two states' parabolas cross 1.5 eV up, which is the classical barrier to capture without light. Any error in HSE06's gap passes into these energies. Stiff modes rule the phonons' mean energy, so the Huang–Rhys factor is a lower bound. This isn't the light of a transition within Cr's own d or f shells, which wasn't calculated. The hole is taken from its band's edge, though by this method it first traps itself in this crystal, by 0.43 eV, which would lower the zero-phonon line by as much. In our tests of an earlier version of this method in GaN, emission peaks were 0.15 to 0.9 eV too low, or 4 to 26% of its gap.", "At a charge of +4 and +2 at least one starting structure didn't settle, or moved atoms too far out for this cell, and is left out. Where Cr has a partly filled d or f shell, its levels are less sure, since r²SCAN misplaces such a shell. No run was made at a negative charge, since the search stops where PBEsol shows no level of the defect's own for more electrons, so such a state isn't ruled out. That near the valence-band top, and at so high a charge, (+5/+4) may not lie in the gap at all, given the error of the correction for the cell's size. At a charge of +5 the correction for the cell's size is 3.9 eV. It takes the charge as a point, and hasn't been tested here at so high a charge, so what rests on that state is less sure than usual.", "With the Fermi level less than 2.30 eV above the valence-band top its energy is below zero, so it would form until it had pushed the Fermi level back.", "At a charge of +6, where it isn't stable, the last carriers may be the band's own, which only so small a cell holds near the defect. The size correction reaches 5.3 eV in the first supercell, so the energy at a charge of +6, +5, +4 and +3 is less sure. The level (+5/+4) lies inside r²SCAN's own valence band, and would leave the gap if it moved with that edge to HSE06's. The level (+4/+3) lies inside r²SCAN's own valence band, and would leave the gap if it moved with that edge to HSE06's. By this method, the last hole at a charge of +5 and +4 is bound hardly more deeply, if at all, than one that traps itself in the perfect crystal, which gains 0.43 eV with its self-interaction avoided. So it may belong or pass to the host, and those charges may not be stable. The charges +4 and +2 are stable by 0.11 eV at most, which is within this method's error, so they may not all be stable. Its structure at a charge of 0 isn't described here, and may differ by bonds that are broken or made. HSE06 often makes so wide a gap too narrow, by a few tenths of an eV or, in the widest, by over 2 eV, so levels may lie further from one edge or both than is given, and one just inside the true gap may be missed. The edges' error also passes into the formation energies of charged states, and of those with a shallow or localised carrier.", "The chemical potentials rest on energies at 0 K in r²SCAN, by our DFT code, of the elements, the host and any competing phases, each relaxed within its symmetry and searched for lower magnetic states in small cells. Those phases were picked from lists of known and predicted crystals by earlier calculations and learned potentials' estimates, so one may have been missed. Unmeasured cells that seem to be only the host with a little of the guest weren't counted."], "on HSE06": ["Our DFT code then relaxed the perfect cell and nine of the defect's structures in HSE06, on the same lattice. The perfect cell's atoms moved by up to 0.01 Å, which gained 0.01 eV, and the defect's structures were given the same moves beforehand. The valence-band top and the gap of 5.71 eV are HSE06's by our DFT code for the crystal's own cell, whose atoms were relaxed likewise, but on a k-mesh and with its symmetry kept. That widened the gap by 0.02 eV.", "At each structure's end our DFT code searched for a lower electronic state, with the net spin free. The atoms were held in that search, so it can miss a state that is lower only once they have moved. For the states that count it found none more than 0.03 eV lower.", "At a charge of +2 the defect was also relaxed from the structure and spin that it has in DD-RSH-CAM, which gave no clearly lower state that it holds tightly.", "With r²SCAN, VASP also relaxed the states that are stable or nearly so in a larger supercell, of 160 atoms whose images lie 13.9 Å apart, and corrected them likewise. That changed their energies by −0.15 eV at +5, +0.16 eV at +4, +0.05 eV at +3, +0.01 eV at +2, −0.02 eV at +1 and −0.02 eV at 0. HSE06 wasn't run in that cell, and its energies at those charges are given the same changes. A still larger cell might move a level by up to as much again, either way. Any other charge takes the change of the nearest one that was repeated.", "As the Fermi level rises through the gap, the defect's charge goes from +4 to +3, then +2, then +1, then 0. (+4/+3) lies 0.25 eV above the valence-band top and 5.47 eV below the conduction-band bottom. (+3/+2) lies 3.33 eV above the valence-band top and 2.39 eV below the conduction-band bottom. (+2/+1) lies 3.73 eV above the valence-band top and 1.99 eV below the conduction-band bottom. (+1/0) lies 5.06 eV above the valence-band top and 0.65 eV below the conduction-band bottom. No negative state was found to be stable in the gap.", "Counting from the valence-band top, the study from r²SCAN's energies, in HSE06's gap of 5.69 eV on r²SCAN's structure, has (+5/+4) at 0.24 eV; (+4/+3) at 0.42 eV; (+3/+2) at 3.19 eV; (+2/+1) at 3.41 eV; (+1/0) at 4.66 eV.", "At a charge of +4, with two unpaired electrons and 89% of the atoms' spin on one Cr, it has 6 O at 1.87 to 1.97 Å. At a charge of +3, with three unpaired electrons and 87% of the atoms' spin on one Cr, it has 6 O at 1.99 Å. At a charge of +2, with two unpaired electrons and 89% of the atoms' spin on one Cr, it has 6 O at 2.05 Å. At a charge of +1, with one unpaired electron and 91% of the atoms' spin on one Cr, it has 6 O at 2.11 Å. At a charge of 0, it has 6 O at 2.15 Å and 6 Sc at 2.55 Å.", "The defect's own relaxation in HSE06 gained 0.27 eV at +6, 0.10 eV at +5, 0.05 eV at +4, 0.02 eV at +3, 0.02 eV at +2, 0.01 eV at +1 and 0.02 eV at 0.", "At a charge of +2 the defect can capture a hole from the valence-band top, which frees 3.33 eV. The atoms then move, by 1.4 amu^½ Å in mass-weighted distance, and give 1.06 eV to phonons, so the emission peaks at 2.27 eV. Of that relaxation, 0.38 eV is the correction for the cell's size, mostly for the ions' polarisation beyond it. The motion and its forces are only those within the cell. By the forces that set off that motion, the phonons' mean energy is 70 meV, and so the Huang–Rhys factor is 15. That makes the band 0.64 eV wide at half its height in the cold, and 0.68 eV at 300 K. The two states' parabolas cross 1.2 eV up, which is the classical barrier to capture without light. Any error in HSE06's gap passes into these energies. Stiff modes rule the phonons' mean energy, so the Huang–Rhys factor is a lower bound. This isn't the light of a transition within Cr's own d or f shells, which wasn't calculated. This hybrid's light, as it's calculated here, wasn't checked against measurement.", "At a charge of +4 and +2 at least one starting structure didn't settle, or moved atoms too far out for this cell, and is left out. Where Cr has a partly filled d or f shell, its levels are less sure, since its starting structures and spins come from semilocal functionals, and a hybrid too can misplace such a shell. No run was made at a negative charge, since the search stops where PBEsol shows no level of the defect's own for more electrons, so such a state isn't ruled out. That near the valence-band top, and at so high a charge, (+4/+3) may not lie in the gap at all, given the error of the correction for the cell's size.", "In the study in r²SCAN, the last hole at a charge of +4 is bound hardly more deeply, if at all, than one that traps itself in the perfect crystal, which gains 0.43 eV with its self-interaction avoided. So it may belong or pass to the host, and that charge may not be stable. HSE06 often makes so wide a gap too narrow, by a few tenths of an eV or, in the widest, by over 2 eV, so levels may lie further from one edge or both than is given, and one just inside the true gap may be missed."], "on DD-RSH-CAM": ["Our DFT code then relaxed the perfect cell and nine of the defect's structures in DD-RSH-CAM, on the same lattice. The perfect cell's atoms moved by up to 0.01 Å, which gained 0.05 eV, and the defect's structures were given the same moves beforehand. The valence-band top and the gap of 7.28 eV are DD-RSH-CAM's by our DFT code for the crystal's own cell, whose atoms were relaxed likewise, but on a k-mesh and with its symmetry kept. That widened the gap by 0.05 eV. DD-RSH-CAM's share of exact exchange falls from 100% at short range to 24% at long range, which is the inverse of the crystal's electronic permittivity, and is half way between at 0.3 Å.", "At each structure's end our DFT code searched for a lower electronic state, with the net spin free. The atoms were held in that search, so it can miss a state that is lower only once they have moved. At a charge of +2 the state that counts is that search's, with four unpaired electrons, and lies 0.41 eV below the state with two unpaired electrons from which the search began, which is part of its gain on relaxing.", "At a charge of +2 the defect was also relaxed from the structure and spin that it has in HSE06, which gave no clearly lower state that it holds tightly.", "With r²SCAN, VASP also relaxed the states that are stable or nearly so in a larger supercell, of 160 atoms whose images lie 13.9 Å apart, and corrected them likewise. That changed their energies by −0.15 eV at +5, +0.16 eV at +4, +0.05 eV at +3, +0.01 eV at +2, −0.02 eV at +1 and −0.02 eV at 0. DD-RSH-CAM wasn't run in that cell, and its energies at those charges are given the same changes. A still larger cell might move a level by up to as much again, either way. Any other charge takes the change of the nearest one that was repeated.", "As the Fermi level rises through the gap, the defect's charge goes from +4 to +3, then +2, then +1, then 0. (+4/+3) lies 0.43 eV above the valence-band top and 6.85 eV below the conduction-band bottom. (+3/+2) lies 4.15 eV above the valence-band top and 3.13 eV below the conduction-band bottom. (+2/+1) lies 5.47 eV above the valence-band top and 1.80 eV below the conduction-band bottom. (+1/0) lies 6.53 eV above the valence-band top and 0.75 eV below the conduction-band bottom. No negative state was found to be stable in the gap.", "Counting from the valence-band top, the study from r²SCAN's energies, in HSE06's gap of 5.7 eV, has (+5/+4) at 0.24 eV; (+4/+3) at 0.42 eV; (+3/+2) at 3.19 eV; (+2/+1) at 3.41 eV; (+1/0) at 4.66 eV. That puts (+5/+4) 5.45 eV, (+4/+3) 5.27 eV, (+3/+2) 2.50 eV, (+2/+1) 2.28 eV and (+1/0) 1.03 eV below HSE06's conduction-band bottom.", "At a charge of +4, with two unpaired electrons and 92% of the atoms' spin on one Cr, it has 6 O at 1.86 to 1.94 Å. At a charge of +3, with three unpaired electrons and 90% of the atoms' spin on one Cr, it has 6 O at 1.98 Å. At a charge of +2, with four unpaired electrons and 86% of the atoms' spin on one Cr, it has 6 O at 2.03 to 2.24 Å. At a charge of +1, with one unpaired electron and 90% of the atoms' spin on one Cr, it has 6 O at 2.12 Å. At a charge of 0, it has 6 O at 2.16 Å and 6 Sc at 2.55 Å.", "The defect's own relaxation in DD-RSH-CAM gained 0.66 eV at +6, 0.27 eV at +5, 0.13 eV at +4, 0.05 eV at +3, 0.44 eV at +2, 0.04 eV at +1 and 0.05 eV at 0.", "At a charge of +2 the defect can capture a hole from the valence-band top, which frees 4.15 eV. Of that relaxation, 0.43 eV is the correction for the cell's size, mostly for the ions' polarisation beyond it. The motion and its forces are only those within the cell. By the forces that set off that motion, the phonons' mean energy is 66 meV, and so the Huang–Rhys factor is 28. That makes the band 0.82 eV wide at half its height in the cold, and 0.89 eV at 300 K. The two states' parabolas cross 0.72 eV up, which is the classical barrier to capture without light. Any error in DD-RSH-CAM's gap passes into these energies. Stiff modes rule the phonons' mean energy, so the Huang–Rhys factor is a lower bound. This isn't the light of a transition within Cr's own d or f shells, which wasn't calculated. This hybrid's light, as it's calculated here, wasn't checked against measurement.", "At a charge of +4 and +2 at least one starting structure didn't settle, or moved atoms too far out for this cell, and is left out. Where Cr has a partly filled d or f shell, its levels are less sure, since its starting structures and spins come from semilocal functionals, and a hybrid too can misplace such a shell. No run was made at a negative charge, since the search stops where PBEsol shows no level of the defect's own for more electrons, so such a state isn't ruled out.", "In the study in r²SCAN, the last hole at a charge of +4 is bound hardly more deeply, if at all, than one that traps itself in the perfect crystal, which gains 0.43 eV with its self-interaction avoided. So it may belong or pass to the host, and that charge may not be stable. In our tests on oxides of Zn, Cd or main-group metals, DD-RSH-CAM's gap was usually wider than the measured one, in nine of them by 0.7 eV on average. So this gap may be too wide, and levels may lie nearer one edge or both than is given."]}, "run_times": ["HSE06 single point, with a search for lower states, in our DFT code (80 atoms): 18 s on one H200.", "HSE06 relaxation, with a search for lower states, in our DFT code, 8 runs (80 to 81 atoms): 15 to 44 s each on one H200.", "HSE06 band edges of the host in our DFT code (40 atoms): 44 s on 16 vCPUs (AMD EPYC).", "HSE06 relaxation of the host's own cell in our DFT code (40 atoms): 368 s on 8 vCPUs (Intel Xeon).", "HSE06 band edges of the host in our DFT code (40 atoms): 79 s on 8 vCPUs (AMD EPYC).", "HSE06 relaxation, with a search for lower states, in our DFT code, 2 runs (81 atoms): 36 to 50 s each on one H100.", "DD-RSH-CAM single point, with a search for lower states, in our DFT code (80 atoms): 509 s on 8 vCPUs (AMD EPYC).", "DD-RSH-CAM relaxation, with a search for lower states, in our DFT code, 2 runs (80 to 81 atoms): 453 to 1,405 s each on 8 vCPUs (AMD EPYC, Intel Xeon).", "DD-RSH-CAM band edges of the host in our DFT code, 2 runs (40 atoms): 67 to 193 s each on 16 vCPUs (AMD EPYC, Intel Xeon).", "DD-RSH-CAM relaxation of the host's own cell in our DFT code (40 atoms): 847 s on 8 vCPUs (Intel Xeon).", "DD-RSH-CAM relaxation, with a search for lower states, in our DFT code, 2 runs (81 atoms): 71 to 76 s each on one H100.", "DD-RSH-CAM relaxation, with a search for lower states, in our DFT code, 7 runs (81 atoms): 52 to 139 s each on one H200.", "HSE06 single point, with a search for lower states, in our DFT code (81 atoms): 23 s on one H100.", "HSE06 relaxation, with a search for lower states, in our DFT code (81 atoms): 1,000 s on 8 vCPUs (Intel Xeon).", "DD-RSH-CAM single point, with a search for lower states, in our DFT code (81 atoms): 27 s on one H200.", "HSE06 single point of a reference in our DFT code (2 atoms): 29 s on 8 vCPUs (AMD EPYC).", "r²SCAN single point, with a search for lower states, in our DFT code, 7 runs (80 to 81 atoms): 55 to 346 s each on 8 vCPUs (AMD EPYC, Intel Xeon).", "r²SCAN single point of a reference in our DFT code (2 atoms): 8 s on 8 vCPUs (AMD EPYC).", "G₀W₀ of the host in our DFT code (40 atoms): 17 s on 16 vCPUs (AMD EPYC).", "G₀W₀ of a doped supercell in our DFT code (81 atoms): 56 s on 16 vCPUs (AMD EPYC)."]}